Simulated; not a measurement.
{"formula": "Mg2Ti3O8", "space_group": "P6_3mc", "property": "point defect", "of": {"defect": "Ti on Mg's site", "site": ["Mg", "2b", "1/3", "2/3", 0.3931]}, "method": {"name": "HSE06 supercell at one k-point, with the atoms held where r²SCAN left them after a search in PBEsol, and corrected for its size", "program": "VASP 6.6.1, with our DFT code for the band gap and the permittivities, and pydefect 0.10.1 for the correction"}, "notes": ["Charges from +2 to 0 were calculated, in a supercell of 78 atoms whose images lie 10.2 Å apart. There, at one mean-value k-point, away from Γ, VASP relaxed eleven defect structures with PBEsol, and then, with r²SCAN, the best at each charge that the defect held. A relaxation stops, often at its first step in the second functional, once it is predicted to gain under 4 meV more in the first or 8 meV in the second, and that gain is counted. One that runs out of steps may have up to 50 meV left. The size correction (after Kumagai and Oba) uses a static permittivity of 8 to 83 by axis. Of two sites it is on the one that is lowest at a charge of +2, by 0.51 eV in PBEsol. Its other charges were started only there, and on another site its levels may differ.", "Where Ti has a partly filled d or f shell, its levels are less sure, since its structures and spins come from semilocal functionals, and a hybrid too can misplace such a shell.", "Each charge's spin was chosen at a k-point that splits degenerate levels, and in PBEsol unless another came close there, so a higher one may be the true one. Only the nearest neighbours are listed, so longer bonds may be left out.", "In such a compound of Ti, HSE06's gap may be too wide as well as too narrow, and the levels' depths err with it.", "The remaining notes are on the crystal's structure and ground state.", "In a wide-gap oxide of Ti, V, Nb, Ta, Mo or W, the gap in r²SCAN is typically 0 to 15% below the measured edge of absorption, by our tests."], "caution": "Some of these results are doubtful; see the notes after them.", "values": {"host_band_gap_eV": 4.39, "stable_charges": null, "transition_levels": [{"charges": "+2/+1", "above_valence_band_eV": null, "below_conduction_band_eV": null}, {"charges": "+1/0", "above_valence_band_eV": null, "below_conduction_band_eV": null}]}, "structure": {"cell": {"a": 5.915, "c": 9.341}, "sites": [["Mg", "2b", "1/3", "2/3", 0], ["Mg", "2b", "1/3", "2/3", 0.3931], ["Ti", "6c", 0.1628, 0.8372, 0.6726], ["O", "2a", 0, 0, 0.0649], ["O", "2b", "1/3", "2/3", 0.7856], ["O", "6c", 0.1634, 0.8366, 0.2713], ["O", "6c", 0.4811, 0.5189, 0.5503]], "relaxed_in": "r²SCAN", "starting_structure": "a calculated one from the Materials Project"}, "ground_state": {"method": "r²SCAN", "program": "our DFT code", "energy_above_hull_meV_per_atom": 48, "magnetic_order": "none"}, "notes_on_the_results": {"notes": ["VASP then ran HSE06 on two of the defect's structures and on the perfect cell, with the atoms held. Those are the states that were stable in r²SCAN or might become so, with any other spin that lay lowest in PBEsol but that neither of the two could hold, and the hybrid hasn't tested any other charge. The valence-band top is the perfect cell's highest level, moved by r²SCAN's step from its k-point to the true top, and the gap of 4.4 eV is HSE06's by our DFT code.", "The study in r²SCAN has these doubts. An electron traps itself beside it by 0.56 eV, and in the perfect crystal by 0.52 eV, so the defect hardly binds it, and the energy and levels at a charge of +1 aren't counted. The hybrid ran only on its structures, so a level beside a charge of +1 isn't settled here either.", "A carrier is widely spread in the hybrid. In so small a cell its exchange with itself and the size correction then make its level too deep, so that isn't settled.", "As the Fermi level rises through the gap, the defect's charge seems to go from +2 to +1, then 0. (+2/+1) isn't settled, and came out 4.02 eV above the valence-band top and 0.38 eV below the conduction-band bottom. (+1/0) isn't settled: at a charge of 0, a further electron may well be held like the one before it, but this method can't show by how much. It isn't known whether the defect can turn negative.", "Counting from the valence-band top, the study from r²SCAN's energies, in the same gap, has (+2/+1) at 3.84 eV; (+1/0) not settled. That study's energy at a charge of +1 isn't plain r²SCAN's, whose self-interaction tends to spread a carrier. The trapped electron's energy is taken from its orbital, as calculated in the same structure without that carrier. Not all of that study's levels are settled.", "At a charge of +2, it has 6 O at 1.93 to 2.04 Å, where Mg had 6 O at 2.08 to 2.11 Å. At a charge of +1, with one unpaired electron and 53% of the atoms' spin on one Ti, it has 6 O at 1.90 to 2.09 Å, where Mg had 6 O at 2.08 to 2.11 Å.", "At a charge of +1, HSE06 leaves a force of 0.7 eV/Å, net of any in the perfect cell, on an atom, so that state might gain up to some tenths of an eV by relaxing. At a charge of +1 a carrier has a wide orbital, which in so small a cell gains up to 0.15 eV too much by exchange with itself, so it may be bound that much less. With self-interaction taken out, the study in r²SCAN traps an electron 0.56 eV from the conduction-band bottom, at a charge of +1. Methods can differ by half an eV or more on such a carrier, even on one structure.", "The remaining notes are on the crystal's structure and ground state.", "Learned potentials relaxed some other structures of this formula and put them higher, and DFT didn't calculate them, so one may still be lower."], "on_the_method": {"known_error": "This sort of defect wasn't checked systematically, but donors' levels deeper than 0.1 eV were 0.3 eV from measured ones on average, and anion vacancies' 0.5 eV."}}, "run_times": {"this_property": ["Our DFT code, r²SCAN single point (26 atoms, 48 k-points): 7 s on 4 vCPUs (Intel Xeon 6975P-C).", "Our DFT code, HSE06 single point with band energies (26 atoms, 32 k-points, bands at 1 k-point): 62 s on 16 vCPUs (AMD EPYC).", "Our DFT code, r²SCAN single point with band energies (26 atoms, 75 k-points, bands at 4 k-points): 15 s on 4 vCPUs (Intel Xeon 6975P-C).", "Our DFT code, r²SCAN DFPT Γ-point phonons, permittivity and Born charges with their ground state (26 atoms, 48 k-points, further k-points of its own for the field's response): 72 s on 16 vCPUs (AMD EPYC).", "pydefect, finite-size charge corrections, 17 runs: 2 to 6 s each on 4 vCPUs, summing to 45 s.", "Its runs, timed or not, include those on the perfect crystal, and the semilocal search for the defect's structures."]}}